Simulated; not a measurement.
{"formula": "CsNpPo2", "space_group": "P6_3/mmc", "property": "band gap", "method": {"name": "HSE06, without phonons or spin–orbit coupling", "program": "dft", "known_error": "We have no test on such magnets, and in our tests on four magnetic dioxides of actinides HSE06 missed the measured gap by 0.3 eV on average."}, "notes": ["Whether the gap is direct is judged in the zone of the magnetic cell, which is 4 times as large as the crystal's primitive cell and folds its bands.", "Spin–orbit coupling, which is left out, may narrow this gap.", "In our tests on 27 insulators with polonium, it took 0.7 eV off the gap in the median, and up to 1.5.", "HSE06 with spin–orbit coupling isn't set up here for magnets.", "The remaining notes are on the crystal's structure and ground state.", "Nearly all the compounds of Po from which the hull is built are copies of like elements' compounds, so a missing competing phase is likelier than usual.", "A partly filled 5f shell has several states in r²SCAN, and a calculation can end in one that is up to 0.1 eV per atom above the lowest, with another gap and another ranking of the magnetic orders.", "The ground state's moments on neptunium are the spins alone, without the orbital moments that spin–orbit coupling brings. The real moments on neptunium, and their order, may be quite different, or they may vanish.", "r²SCAN+rVV10 can choose the wrong magnetic order, or give one to a crystal that really has none."], "caution": "Some of these results are doubtful; see the notes after them.", "values": {"band_gap_eV": 1.62, "gap_type": "direct", "least_direct_gap_eV": 1.62, "band_gap_with_spin_orbit_eV": null}, "structure": {"cell": {"a": 4.725, "c": 18.031}, "sites": [["Cs", "2c", "1/3", "2/3", 0.25], ["Np", "2a", 0, 0, 0], ["Po", "4f", "1/3", "2/3", 0.5993]], "relaxed_in": "r²SCAN+rVV10", "starting_structure": "a guess, made by putting other elements into another crystal's structure, with its cell estimated from like compounds, by learned potentials and a fit to DFT's volumes"}, "ground_state": {"method": "r²SCAN+rVV10", "program": "dft", "energy_above_hull_meV_per_atom": 0, "band_gap_eV": 0.91, "magnetic_order": "antiferromagnetic"}, "notes_on_the_results": {"notes": ["HSE06's state is the lower of two that were found with the d or f orbitals filled differently, by 24 meV per atom.", "The remaining notes are on the crystal's structure and ground state.", "Four compounds that might be among its lowest competing phases went uncalculated, so the energy above the hull may be too low."]}, "run_times": {"this_property": ["HSE06 single point, 2 runs (32 atoms, 4 k-points, spin-polarised): 67 to 85 min each on 32 vCPUs (Intel Xeon).", "PBEsol+U single point, with its SCF unconverged (32 atoms, 3 k-points, spin-polarised): 6.0 min on 4 vCPUs (Intel Xeon).", "PBEsol+U single point (32 atoms, 3 k-points, spin-polarised): 7.5 min on 16 vCPUs (Intel Xeon).", "PBEsol+U search for the lowest filling of the orbitals, with its SCF unconverged (32 atoms, 3 k-points, spin-polarised, light settings): 4.0 min on 4 vCPUs (Intel Xeon).", "Together these used 84 vCPU-hours."]}}